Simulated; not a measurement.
{"series": "W(C6H6)2* → W(cyclo[CCHCHCHCHCH])(C6H6)* + H* (C6H6 is benzene, C6H6), on the clean faces of conductors", "what_changes": "the face", "about": "These values are gathered from the members' own records, and the series may have further members that aren't given here. A pair of members is compared in the methods that have both. The methods disagree on it if two put it in opposite orders, each by more than any stated margin, and it's otherwise too close to tell if one is within that margin. Signs are counted likewise. A percentage is null where the mean size is within the margin. Agreement between methods doesn't show that they're right.", "quantities": [{"quantity": "the reaction's energy, in eV", "methods_and_checks": ["Plane-wave PAW DFT. rev-vdW-DF2 made the structures and vibrations, from starts that learned potentials proposed, and r²SCAN+rVV10, optB88-vdW and RPBE are single points on those structures. optB88-vdW is close kin to rev-vdW-DF2, so their agreement shows little, and RPBE has no dispersion, so it binds large fragments too weakly. A star marks what is adsorbed. Each fragment is alone in its cell on a clean face, where a film that grows is crowded and rough. Energies are electronic, with no zero-point energy unless they say so. Against 9 binding energies of H, O and small molecules on Ru, Rh and Ir, derived from measurements, the mean absolute error was 0.33 eV (29% of the mean size) in rev-vdW-DF2, 0.49 (43%) in r²SCAN+rVV10, 0.33 (29%) in optB88-vdW and 0.29 (25%) in RPBE. In rev-vdW-DF2, all of them were too strong. RPBE's error is mostly that of NH₃ and two alkanes, which it binds too weakly or not at all. In rev-vdW-DF2, 7 differences between them of over 0.2 eV (0.61 on average) were 25% off, and 100% had the right sign. So rev-vdW-DF2 missed our pass mark (0.2 eV and 25%, with differences under 50% off and 85% right in sign). Trends between faces are barely tested. No measured case had a halogen, a precursor or a large ligand, or was on Mo or a compound. In all 26 whole reactions that were checked against tabulated enthalpies (of metal halides, carbonyls and RuO₄), all four methods put the way from the gaseous precursor to the film too far uphill, by a mean 1.6 to 1.9 eV a molecule (47% to 57% of the mean size). Their spread doesn't show this error, and how it's shared among the steps is unknown."], "members": [{"member": "W(110)", "note": "W(C6H6)2* is taken as it lands from the gas, with no full bond from its W to the slab. A form with one may be much lower, and may be the one in which it lands on another face. W(cyclo[CCHCHCHCHCH])(C6H6)* has a ring that lies on the slab, and holds its W by only one carbon, so it's well on the way to splitting.", "rev-vdW-DF2": -4.67, "r²SCAN+rVV10": -5.17, "optB88-vdW": -4.54, "RPBE": -3.76}, {"member": "tetragonal WSi₂(112)", "note": "W(C6H6)2* is taken as it lands from the gas, with no full bond from its W to the slab. A form with one may be much lower, and may be the one in which it lands on another face.", "rev-vdW-DF2": -2.1, "r²SCAN+rVV10": -2.36, "optB88-vdW": -2.14, "RPBE": -1.94}]}, {"quantity": "the barrier, as the rise from the reactants to the highest of them, the top and the products, in eV"}]}